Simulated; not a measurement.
{"formula": "Ti2Ga", "space_group": "P6_3/mmc", "property": "electric field gradients and quadrupole couplings", "method": {"name": "r²SCAN", "program": "dft", "known_error": "In our tests on 74 crystals, none a known magnet or with a U, 83 quadrupole couplings lay typically 10% from the measured ones, but small ones can be far off, and in four salts with nearly degenerate d orbitals Fe's Mössbauer splittings were mostly 1.6 to 3 times too large."}, "notes": ["The gradients are for atoms at rest. Vzz is the tensor's principal value of largest size. A coupling is the size of eQVzz/h, for the isotope's tabulated quadrupole moment Q (Stone, IAEA, INDC(NDS)-0833, 2021). A site's number counts its element's sites in the structure's order.", "The remaining notes are on the crystal's structure and ground state.", "r²SCAN can give a metal moments that are too large, or that the real one lacks, and can choose the wrong order."], "caution": "Some of these results are doubtful; see the notes after them.", "values": {"sites": {"Ti1": {"Vzz_1e21_V_per_m2": -0.94, "asymmetry": 0.0, "isotope": "49Ti", "quadrupole_coupling_size_MHz": 5.59, "highest_NQR_line_MHz": 1.2}, "Ti2": {"Vzz_1e21_V_per_m2": 2.58, "asymmetry": 0.0, "isotope": "49Ti", "quadrupole_coupling_size_MHz": 15.4, "highest_NQR_line_MHz": 3.3}, "Ga": {"Vzz_1e21_V_per_m2": 2.06, "asymmetry": 0.0, "Vzz_axis": "along c (towards a neighbouring Ti)", "isotope": "69Ga", "quadrupole_coupling_size_MHz": 8.53, "highest_NQR_line_MHz": 4.26}}}, "structure": {"cell": {"a": 4.519, "c": 5.467}, "sites": [["Ti", "2a", 0, 0, 0], ["Ti", "2c", "1/3", "2/3", 0.25], ["Ga", "2d", "1/3", "2/3", 0.75]], "relaxed_in": "r²SCAN", "starting_structure": "a measured one from the Crystallography Open Database"}, "ground_state": {"method": "r²SCAN", "program": "dft", "energy_above_hull_meV_per_atom": 0, "magnetic_order": "ferromagnetic"}, "notes_on_the_results": {"notes": ["By Löwdin's projections, Ga's p orbital along the axis of Vzz holds 0.91 electrons, and the two across it 0.98 each on average. These counts move charge from anions to cations, so they compare only between sites with like neighbours, and to about 0.03 electron. So small an imbalance says little about the gradient.", "At Ti1 and Ti2, a coarser mesh of k-points may change the gradient by up to a quarter, or by 0.04 × 10²¹ V/m² where it is small.", "The gradients are those of the magnetic state, whose order, uneven filling of the orbitals or slight distortion can give a site a gradient or an asymmetry that the structure's symmetry forbids. Where it makes a site's atoms differ, the largest is given. Vzz runs from −0.94 to −0.39 at Ti1. An NQR line leaves out the hyperfine field of that order, which would split it.", "The remaining notes are on the crystal's structure and ground state.", "In its magnetic order, a distortion shifts atoms by up to 0.06 Å, which is averaged out in the structure that is given."]}, "run_times": {"this_property": ["r²SCAN single point with electric field gradients, 2 runs (6 atoms, spin-polarised): 45 s (2,304 k-points) and 77 s (3,888 k-points) on 16 vCPUs (AMD EPYC).", "r²SCAN single point (6 atoms, 972 k-points, spin-polarised): 61 s on 4 vCPUs (Intel Xeon).", "Together these used 37 vCPU-minutes."]}}